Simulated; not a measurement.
{"formula": "Ba4AuO", "space_group": "P2_1/m", "property": "electric field gradients and quadrupole couplings", "method": {"name": "r²SCAN", "program": "dft", "known_error": "In our tests on 74 crystals, 83 quadrupole couplings of various elements lay typically 10% from the measured ones, and within 25% four times in five, though small ones can be far off."}, "notes": ["The gradients are for atoms at rest. Vzz is the tensor's principal value of largest size. A coupling is the size of eQVzz/h, for the isotope's tabulated quadrupole moment Q (Stone, IAEA, INDC(NDS)-0833, 2021). A site's number counts its element's sites in the structure's order. The gradients are calculated with harder PAW data than usual, which can change the gradients at elements other than Au by about a tenth.", "Spin–orbit coupling is left out, which can move the gradients at and beside Au. In our tests it moved some heavy elements' by next to nothing, and Bi's in Bi₂Se₃ by over half."], "caution": "Some of these results are doubtful; see the notes after them.", "values": {"sites": {"Ba1": {"Vzz_1e21_V_per_m2": -18.6, "asymmetry": 0.02, "isotope": "137Ba", "quadrupole_coupling_size_MHz": 106, "highest_NQR_line_MHz": 53.2}, "Ba2": {"Vzz_1e21_V_per_m2": -20.4, "asymmetry": 0.05, "isotope": "137Ba", "quadrupole_coupling_size_MHz": 117, "highest_NQR_line_MHz": 58.4}, "Ba3": {"Vzz_1e21_V_per_m2": -19.0, "asymmetry": 0.23, "isotope": "137Ba", "quadrupole_coupling_size_MHz": 108, "highest_NQR_line_MHz": 54.6}, "O": {"Vzz_1e21_V_per_m2": -0.24, "asymmetry": 0.69, "isotope": "17O", "quadrupole_coupling_size_MHz": 0.147, "highest_NQR_line_MHz": 0.041}}}, "structure": {"cell": {"a": 7.777, "b": 9.648, "c": 7.546, "beta": 88.97}, "sites": [["Ba", "2e", 0.2023, 0.25, 0.3261], ["Ba", "2e", 0.8506, 0.25, 0.7341], ["Ba", "4f", 0.3045, 0.0331, 0.7772], ["Au", "2e", 0.5227, 0.25, 0.0281], ["O", "2e", 0.1632, 0.25, 0.6548]], "relaxed_in": "r²SCAN", "starting_structure": "a calculated one from the Alexandria database"}, "ground_state": {"method": "r²SCAN", "program": "dft", "energy_above_hull_meV_per_atom": 24, "magnetic_order": "none"}, "notes_on_the_results": {"notes": ["At Au, a coarser mesh of k-points changes the gradient by 19%.", "By Löwdin's projections, Au's d orbitals hold 9.73 electrons, and dxy + dx²−y² − (dxz + dyz)/2 − dz² is 0.00, with z along the axis of Vzz. These counts move charge from anions to cations, so they compare only between sites with like neighbours, and to about 0.03 electron. A positive imbalance makes Vzz more positive, but uneven p orbitals, which aren't counted, often outweigh it.", "At Ba1, Ba2, Ba3 and O, a coarser mesh of k-points may change the gradient by up to a quarter, or by 0.04 × 10²¹ V/m² where it is small.", "The remaining notes are on the crystal's structure and ground state.", "The crystal's relaxation moved far from the starting structure.", "No moments are counted, by the atomic spheres and the net moment, but the run that gives the ground state's energy is spin-polarised, which the real crystal may not be. Its spin density's absolute value adds up to 0.19 μB per atom. Other results here may be for a state without spin."]}, "run_times": {"this_property": ["r²SCAN single point with electric field gradients, 2 runs (12 atoms, 800 eV cutoff): 50 s (160 k-points) and 86 s (360 k-points) on 16 vCPUs (AMD EPYC).", "r²SCAN single point (12 atoms, 160 k-points, spin-polarised): 3.4 min on 16 vCPUs (AMD EPYC).", "Together these used 90 vCPU-minutes."]}}